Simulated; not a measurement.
{"formula": "K3Os2P3", "space_group": "P2_1/m", "property": "optical response and colour of a metal", "method": {"name": "r²SCAN", "program": "dft", "known_error": "In our tests on 21 metals, its reflectance near 633 nm missed the measured one by 4 percentage points in the median, but by 19 to 28 in copper, TiN and AuAl₂, and in an earlier test by 38 in VN."}, "notes": ["The spectrum is that of independent particles, without local fields or spin–orbit coupling. The free electrons' damping isn't calculated, but taken as 0.1 eV. The transitions between bands are smeared by 0.1 eV, and their lifetimes, which would smooth peaks and dips, are left out.", "A reflectance is a flat surface's at normal incidence, and the colour is that of its mirror reflection in daylight. They and ε are means over polarisations. The film is free-standing and has that mean ε, and the sunlight is AM1.5G. The sphere is far smaller than the wavelength, and a value for a range is a mean over photon energy. The dip is the lowest clear local minimum from 390 to 750 nm, and its place is only rough.", "The lowest plasmon is taken as the first energy at which ε₁ rises through zero with an ε₂ under 2, or under 5 if that zero is sharp. The strongest peak of energy loss can lie far higher."], "values": {"unscreened_plasma_energy_of_free_electrons_eV": 1.54, "least_unscreened_plasma_energy_over_polarisations_eV": 0.42, "polarisation_of_plasmon_and_onset": "in the direction in which the crystal conducts best", "lowest_plasmon_eV": 6.22, "interband_onset_eV": null, "reflectance_percent": {"450 nm": 27, "550 nm": 26, "633 nm": 25, "650 nm": 26}, "permittivity_at_633_nm": {"ε1": 4.4, "ε2": 4.7}, "dip_in_reflectance": {"wavelength_nm": 520, "reflectance_percent": 25}, "interband_ε2": {"0.5 eV": 8.8, "0.75 eV": 7.5, "1 eV": 11, "1.25 eV": 6.3, "1.5 eV": 11, "2 eV": 4.7, "3 eV": 8.0, "5 eV": 4.8}, "colour_CIELAB": {"L*": 58, "a*": 2, "b*": -2, "C*": 2}, "sunlight_absorbed_by_an_opaque_piece_percent": 68, "daylight_through_a_10_nm_film_percent": 57, "width_of_hyperbolic_range_eV": 0.0, "absorption_of_a_small_sphere_in_water_um2_per_um3": {"400 to 700 nm": 13, "700 to 1350 nm": 6.9}, "mean_interband_ε2_from_800_to_2500_nm": 8.6}, "structure": {"cell": {"a": 7.219, "b": 5.711, "c": 9.748, "beta": 109.01}, "sites": [["K", "2e", 0.0372, 0.25, 0.1506], ["K", "2e", 0.3525, 0.25, 0.9387], ["K", "2e", 0.959, 0.25, 0.5886], ["Os", "4f", 0.4862, 0.5002, 0.3507], ["P", "2e", 0.3234, 0.25, 0.4658], ["P", "2e", 0.6638, 0.25, 0.2621], ["P", "2e", 0.716, 0.25, 0.8156]], "relaxed_in": "r²SCAN", "starting_structure": "a guess, made by putting other elements into another crystal's structure, and relaxing or resizing it with learned potentials"}, "ground_state": {"method": "r²SCAN", "program": "dft", "energy_above_hull_meV_per_atom": 0, "magnetic_order": "none"}, "notes_on_the_results": {"notes": ["The free electrons' plasma energy is 1.54 eV (2.4 along b, 1.2 at 3° from c and 0.4 nearly perpendicular to the bc plane). The plasmon is given for light polarised in the direction in which the crystal conducts best. That polarisation's ε₁ first rises through zero at 0.62 eV, but with an ε₂ of 9.4 that is too damped to count as a plasmon. The lowest zero that is sharp, or has little loss, is the plasmon at 6.22 eV.", "Up to 8 eV, the mean ε₂ of the transitions between bands has local peaks of 11 at 1.0 eV, 11 at 1.5 eV and 9.9 at 3.1 eV. For light polarised in the direction in which the crystal conducts best, the ε₂ of the transitions between bands is already over 1 at 0.3 eV, the lowest energy that is looked at, so no onset is given. A clear window, in which it stays under 1 just above the plasmon, is looked for only where the plasmon lies under 5 eV.", "At 633 nm, by axis, ε is 1.4 + 6.7i along b, 4.6 + 3.6i at 7° from c and 7.2 + 3.9i nearly perpendicular to the bc plane. Depending on the polarisation, the reflectance runs from 20 to 32%, a contrast of 12 points.", "Between 0.5 and 5 eV, a small sphere of it in water absorbs with its most prominent peak at 1.78 eV, where its cross-section for each volume is 15 μm² per μm³ and ε is 0.50 + 4.7i for the polarisation that absorbs most. By 5 eV that cross-section has risen further, to 53. The sphere's plasmon needs ε₁ near −3.5 and a small ε₂.", "From 4.56 eV to 6.21 eV, ε₁ is negative for one polarisation and positive for another, and that is the widest of several such stretches. But to count as hyperbolic it has to be larger in size than ε₂ in both, and no such range is 0.05 eV wide. Within that stretch it comes nearest at 5.64 eV, where ε is −1.6 + 4.2i along b and 2.3 + 5.8i at 3° from c."]}, "run_times": {"this_property": ["r²SCAN single point with independent-particle optics (16 atoms, 160 k-points, 80-point k-mesh for the optics, 201 bands, k·p interpolation between the k-points): 75 s on 16 vCPUs (Intel Xeon)."]}}